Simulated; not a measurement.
{"material": "Sc₅Si₃ on AlP(110)", "family": "metallic compounds on III–V and II–VI semiconductors", "design": {"semiconductor": "AlP", "face": "(110)", "contact": "Sc5Si3"}, "name": "Sc₅Si₃ on AlP(110)", "semiconductor": "AlP", "semiconductor_face": "(110)", "contact": "Sc5Si3", "contact_structure": "Mn₅Si₃ type", "contact_space_group": "P6_3/mcm", "spin": "none, so any magnetic order is left out", "terminating_element": null, "segregated_element": null, "method": "Periodic cells of alternating semiconductor and contact, each with two interfaces and its own orientation of the contact, which takes the strain. The learned potential PET-MAD chose each cell's endings and arrangement. Our DFT code then relaxed all but the semiconductor's middle in r²SCAN (PAW, 480 eV). A barrier joins r²SCAN's Fermi level to the bulk's HSE06 band edges through the electrostatic potential in that middle, with spin–orbit coupling in the valence edge. It and the interface energy are means of the cell's two interfaces. The interface energy is against the bulk semiconductor and the strained contact, whose strain energy is the learned potential's, at the chemical potentials given, which are in the middle of any range that is left free, and against the pure element for any added atoms. That with no reservoir has each cell at the potentials that favour it least, of those that the two crystals allow. A relaxation has settled once its forces are under 0.12 eV/Å and the next step promises under 0.03 eV, or once they are under 0.35 eV/Å and two steps have gained under 0.03 eV.", "check_against_measurements": {"summary": "This method failed its comparison with measurements on such contacts. Against 47 published barriers of cleanly laid contacts on III–V crystals, nearly all pure metals and two on an antimony-covered face, it was 0.30 eV off (root mean square), and 0.19 eV too low on average. The difference between two contacts on one crystal was 0.22 eV off, which is worse than the 0.17 eV of predicting none, though the difference between two semiconductors under one metal did beat that. These compounds, the ordered alloys and interface energies are unchecked. So these values are this method's, and aren't known to be a real contact's.", "properties": {}}, "notes": ["every interface is clean and at 0 K; the search lets the outer 3 to 4 Å of each crystal mix, which for a reactive metal can take up most or all of the contact, as that may be only 11 Å thick", "the search is short and can miss the lowest arrangement, and the barriers have no image lowering or band bending", "the k-mesh is shifted to leave out the zone's centre, so states at a band's very edge aren't sampled; a negative barrier means that the Fermi level lies in the band, and its size is rough", "VASP supplied the band edges' small steps from the k-mesh to the true extrema, and the spin–orbit shift"], "caution": "Some of these results are doubtful; see the notes after them.", "electron_barrier_eV": 0.24, "hole_barrier_eV": 2.02, "hse06_band_gap_eV": 2.26, "interface_energy_J_per_m2": 0.2, "interface_energy_with_no_reservoir_J_per_m2": 1.45, "values_are": "means over the cells", "cells_without_a_result": 0, "barrier_standard_error_eV": 0.14, "barrier_standard_error_is": "from the 0.14 eV by which such a contact's cells usually scatter", "chemical_potentials_against_the_elements_eV": {"Al": -0.75, "P": -0.75, "Sc": -0.67, "Si": -1.11}, "cells": [{"contact_face": "(10-10)", "contact_strains_percent": [-1.9, -6.2], "area_angstrom2": 42.3, "formula": "Al24P26Sc21Si8", "electron_barrier_eV": 0.24, "hole_barrier_eV": 2.02, "interface_energy_J_per_m2": 0.2, "k_mesh": [6, 4, 1], "largest_force_eV_per_angstrom": 0.078, "relaxation_settled": true, "thickest_mixed_layer_angstrom": 2.8, "contact_atoms": 29, "contact_atoms_over_3.6_angstrom_from_the_semiconductors": 14, "structure_from_the_learned_potential": {"lattice_angstrom": [[0.0, 5.472, 0.0], [-7.738, 0.0, 0.0], [-2.839, 2.542, 36.393]], "species": ["Sc", "Sc", "Si", "Si", "Sc", "Sc", "P", "P", "Sc", "Sc", "Al", "Al", "P", "Sc", "P", "Al", "Al", "P", "Al", "P", "Al", "P", "Al", "P", "Al", "P", "Al", "P", "Al", "P", "Al", "P", "Al", "P", "Al", "P", "Al", "P", "Al", "P", "Al", "P", "Al", "P", "Al", "P", "Al", "P", "P", "P", "Al", "Al", "Al", "Al", "P", "P", "Sc", "P", "Sc", "Sc", "P", "Sc", "Al", "Si", "Sc", "Si", "Sc", "Sc", "Sc", "Sc", "Sc", "Si", "Si", "Si", "Si", "Sc", "Sc", "Sc", "Sc"], "cartesian_positions_angstrom": [[-0.849, 1.972, -15.0], [-4.841, 4.717, -14.928], [-2.036, 4.686, -14.809], [-3.67, 1.996, -14.768], [0.051, 4.751, -13.04], [-5.669, 1.995, -12.881], [-0.49, 2.066, -12.578], [-5.168, 4.703, -12.458], [-2.782, 0.589, -12.344], [-2.873, 3.344, -12.129], [-7.596, 1.205, -10.49], [-0.767, 4.14, -10.336], [-5.366, 1.727, -9.907], [-5.742, 4.491, -9.994], [-2.033, 1.855, -9.836], [-3.07, 5.177, -9.606], [-5.79, 2.63, -7.717], [-7.688, 4.109, -7.877], [-1.955, 2.793, -7.688], [-3.92, 4.154, -7.647], [-3.859, 0.041, -5.74], [-5.818, 1.332, -5.787], [-0.002, -0.051, -5.853], [-1.909, 1.361, -5.816], [-1.935, 2.736, -3.869], [-3.869, 4.104, -3.869], [-5.804, 2.736, -3.869], [0.0, 4.104, -3.869], [0.0, 0.0, -1.935], [-1.935, 1.368, -1.935], [-3.869, 0.0, -1.935], [-5.804, 1.368, -1.935], [-5.804, 2.736, 0.0], [0.0, 4.104, 0.0], [-1.935, 2.736, 0.0], [-3.869, 4.104, 0.0], [-3.869, 0.0, 1.935], [-5.804, 1.368, 1.935], [0.0, 0.0, 1.935], [-1.935, 1.368, 1.935], [-1.935, 2.736, 3.869], [-3.869, 4.104, 3.869], [-5.804, 2.736, 3.869], [0.0, 4.104, 3.869], [-0.009, 0.006, 5.78], [-1.949, 1.362, 5.833], [-3.874, -0.028, 5.816], [-5.797, 1.341, 5.772], [-7.731, 4.113, 7.728], [-3.894, 4.109, 7.821], [-1.938, 2.774, 7.732], [-5.834, 2.666, 7.681], [-0.048, 5.567, 9.598], [-3.568, 0.249, 9.626], [-5.764, 1.337, 9.66], [-1.745, 1.695, 9.814], [-5.295, 3.843, 10.519], [-7.573, 4.461, 11.725], [-2.082, 3.21, 12.101], [-2.162, 0.446, 12.227], [-4.347, 2.256, 12.267], [-6.749, 1.549, 12.428], [-4.719, 4.447, 13.4], [-0.994, 1.785, 14.422], [-7.526, 4.504, 14.476], [-2.564, 4.516, 14.604], [-3.875, 1.755, 14.68], [-6.676, 1.781, 16.254], [-4.692, 4.511, 16.327], [-1.794, 3.146, 16.863], [-1.795, 0.422, 16.858], [-4.193, 1.782, 17.318], [-7.178, 4.514, 17.244], [-0.319, 1.782, 18.782], [-3.305, 4.516, 18.772], [-5.7, 0.411, 19.222], [-5.701, 3.152, 19.244], [-2.789, 1.779, 19.824], [-0.842, 4.519, 19.835]]}, "structure_relaxed_in_r2scan": {"lattice_angstrom": [[0.0, 5.472, 0.0], [-7.738, 0.0, 0.0], [-2.824, 2.504, 36.385]], "species": ["Sc", "Sc", "Si", "Si", "Sc", "Sc", "P", "P", "Sc", "Sc", "Al", "Al", "P", "Sc", "P", "Al", "Al", "P", "Al", "P", "Al", "P", "Al", "P", "Al", "P", "Al", "P", "Al", "P", "Al", "P", "Al", "P", "Al", "P", "Al", "P", "Al", "P", "Al", "P", "Al", "P", "Al", "P", "Al", "P", "P", "P", "Al", "Al", "Al", "Al", "P", "P", "Sc", "P", "Sc", "Sc", "P", "Sc", "Al", "Si", "Sc", "Si", "Sc", "Sc", "Sc", "Sc", "Sc", "Si", "Si", "Si", "Si", "Sc", "Sc", "Sc", "Sc"], "cartesian_positions_angstrom": [[-0.848, 1.982, -14.986], [-4.886, 4.729, -14.941], [-2.078, 4.657, -14.812], [-3.658, 2.032, -14.799], [0.035, 4.753, -13.102], [-5.676, 2.014, -12.953], [-0.489, 2.059, -12.566], [-5.175, 4.715, -12.469], [-2.776, 0.6, -12.447], [-2.884, 3.364, -12.203], [-7.627, 1.182, -10.479], [-0.767, 4.107, -10.313], [-5.405, 1.717, -9.91], [-5.706, 4.454, -9.982], [-2.059, 1.871, -9.842], [-3.065, 5.174, -9.646], [-5.793, 2.626, -7.72], [-7.685, 4.097, -7.848], [-1.95, 2.801, -7.69], [-3.906, 4.147, -7.664], [-3.859, 0.033, -5.764], [-5.815, 1.337, -5.78], [0.001, -0.047, -5.86], [-1.911, 1.364, -5.809], [-1.935, 2.736, -3.869], [-3.869, 4.104, -3.869], [-5.804, 2.736, -3.869], [0.0, 4.104, -3.869], [0.0, 0.0, -1.935], [-1.935, 1.368, -1.935], [-3.869, 0.0, -1.935], [-5.804, 1.368, -1.935], [-5.804, 2.736, 0.0], [0.0, 4.104, 0.0], [-1.935, 2.736, 0.0], [-3.869, 4.104, 0.0], [-3.869, 0.0, 1.935], [-5.804, 1.368, 1.935], [0.0, 0.0, 1.935], [-1.935, 1.368, 1.935], [-1.935, 2.736, 3.869], [-3.869, 4.104, 3.869], [-5.804, 2.736, 3.869], [0.0, 4.104, 3.869], [-0.011, 0.021, 5.799], [-1.952, 1.385, 5.832], [-3.876, -0.012, 5.827], [-5.799, 1.364, 5.769], [-7.737, 4.135, 7.734], [-3.894, 4.152, 7.817], [-1.948, 2.793, 7.76], [-5.825, 2.708, 7.689], [-0.041, 5.59, 9.61], [-3.61, 0.275, 9.656], [-5.775, 1.372, 9.628], [-1.755, 1.679, 9.806], [-5.308, 3.849, 10.611], [-7.609, 4.501, 11.723], [-2.003, 3.133, 12.19], [-2.254, 0.362, 12.257], [-4.282, 2.178, 12.244], [-6.645, 1.456, 12.581], [-4.736, 4.358, 13.412], [-1.011, 1.716, 14.444], [-7.519, 4.447, 14.472], [-2.568, 4.472, 14.604], [-3.871, 1.708, 14.674], [-6.669, 1.736, 16.228], [-4.712, 4.476, 16.318], [-1.805, 3.098, 16.841], [-1.801, 0.374, 16.859], [-4.189, 1.746, 17.326], [-7.195, 4.46, 17.258], [-0.316, 1.758, 18.758], [-3.318, 4.47, 18.756], [-5.704, 0.37, 19.198], [-5.696, 3.117, 19.25], [-2.804, 1.737, 19.793], [-0.838, 4.483, 19.809]]}}], "notes_on_the_results": {"notes": ["in cell 1 the two interfaces together are rich in the semiconductor's anions, as the search could choose among a face's endings and add atoms; a real contact with fewer to draw on could have another barrier", "in its cell the two crystals have mixed, so the interface isn't abrupt: the barrier there is that of the mixed layer found, and not of the contact's own crystal and face, and the interface energy includes the heat of that reaction, as far as this thin cell and short search let it go", "the search could add or remove atoms at the chemical potentials given, as if from a reservoir, and the interface energy includes what that gained; had the two crystals been their only source, with pure elements left over, the same cells would give 1.45 J/m², or less if those elements reacted in turn"]}, "run_times": ["structure search with the learned potential PET-MAD (79 atoms): 554 s on 16 vCPUs (AMD EPYC).", "r²SCAN relaxation in our DFT code (79 atoms): 38 s on 16 vCPUs (AMD EPYC).", "r²SCAN single point in our DFT code (79 atoms): 118 s on 16 vCPUs (AMD EPYC)."]}